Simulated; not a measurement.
{"formula": "Sr2CuAtO6", "space_group": "I4/m", "property": "electric field gradients and quadrupole couplings", "method": {"name": "r²SCAN+U (U = 3 eV on Cu)", "program": "dft", "known_error": "In our tests on 74 crystals, none a known magnet or with a U, 83 quadrupole couplings lay typically 10% from the measured ones, but small ones can be far off, and in four salts with nearly degenerate d orbitals Fe's Mössbauer splittings were mostly 1.6 to 3 times too large."}, "notes": ["The gradients are for atoms at rest. Vzz is the tensor's principal value of largest size. A coupling is the size of eQVzz/h, for the isotope's tabulated quadrupole moment Q (Stone, IAEA, INDC(NDS)-0833, 2021). A site's number counts its element's sites in the structure's order.", "Spin–orbit coupling is left out, which can move the gradients at and beside At. In our tests it moved some heavy elements' by next to nothing, and Bi's in Bi₂Se₃ by over half.", "We haven't compared a gradient at At with measurement, so the known error doesn't cover it.", "The gradients are those of the magnetic state, whose order, uneven filling of the orbitals or slight distortion can give a site a gradient or an asymmetry that the structure's symmetry forbids. Where it makes a site's atoms differ, the largest is given. An NQR line leaves out the hyperfine field of that order, which would split it.", "The remaining notes are on the crystal's structure and ground state.", "Nearly all the compounds of At from which the hull is built are copies of like elements' compounds, so a missing competing phase is likelier than usual.", "Spin–orbit coupling, left out unless a result names it, is strong in At. In our r²SCAN tests it raised four astatides' formation energies by 0.2 eV per At atom, lowered KAtF₄'s by as much, and narrowed the astatides' gaps by up to 0.9 eV.", "r²SCAN+U can choose the wrong magnetic order, or give one to a crystal that really has none."], "caution": "Some of these results are doubtful; see the notes after them.", "values": {"sites": {"Sr": {"Vzz_1e21_V_per_m2": -4.54, "asymmetry": 0.0, "isotope": "87Sr", "quadrupole_coupling_size_MHz": 33.5, "highest_NQR_line_MHz": 5.58}, "Cu": {"Vzz_1e21_V_per_m2": -15.8, "asymmetry": 0.0, "Vzz_axis": "along c", "isotope": "63Cu", "quadrupole_coupling_size_MHz": 84.2, "highest_NQR_line_MHz": 42.1}, "At": {"Vzz_1e21_V_per_m2": -15.6, "asymmetry": 0.0}, "O1": {"Vzz_1e21_V_per_m2": 10.9, "asymmetry": 0.0, "isotope": "17O", "quadrupole_coupling_size_MHz": 6.72, "highest_NQR_line_MHz": 2.02}, "O2": {"Vzz_1e21_V_per_m2": 12.5, "asymmetry": 0.06, "isotope": "17O", "quadrupole_coupling_size_MHz": 7.71, "highest_NQR_line_MHz": 2.31}}}, "structure": {"cell": {"a": 5.599, "c": 8.6}, "sites": [["Sr", "4d", 0, 0.5, 0.25], ["Cu", "2a", 0, 0, 0], ["At", "2b", 0, 0, 0.5], ["O", "4e", 0, 0, 0.2599], ["O", "8h", 0.1903, 0.2977, 0]], "relaxed_in": "r²SCAN+U (U = 3 eV on Cu)", "starting_structure": "a guess, made by putting other elements into another crystal's structure, with its cell estimated from like compounds, by learned potentials and a fit to DFT's volumes"}, "ground_state": {"method": "r²SCAN+U", "program": "dft", "energy_above_hull_meV_per_atom": 7, "magnetic_order": "antiferromagnetic"}, "notes_on_the_results": {"notes": ["By Löwdin's projections, Cu's d orbitals hold 9.26 electrons, and dxy + dx²−y² − (dxz + dyz)/2 − dz² is −0.53, with z along the axis of Vzz. These counts move charge from anions to cations, so they compare only between sites with like neighbours, and to about 0.03 electron. A positive imbalance makes Vzz more positive, but uneven p orbitals, which aren't counted, often outweigh it.", "At Sr, At, O1 and O2, a coarser mesh of k-points may change the gradient by up to a quarter, or by 0.04 × 10²¹ V/m² where it is small.", "The remaining notes are on the crystal's structure and ground state.", "The electrons with a U may settle in several states, and this is the lowest that a search found in this cell.", "The crystal comes out as a metal with its U, which suits insulators: a U favours moments, and an order of charges or orbitals that would open a gap can be missed."]}, "run_times": {"this_property": ["r²SCAN+U single point with electric field gradients, 2 runs (20 atoms, spin-polarised): 74 s (640 k-points) and 93 s (392 k-points) on 16 vCPUs (Intel Xeon).", "r²SCAN+U single point (20 atoms, 392 k-points, spin-polarised): 86 s on 16 vCPUs (Intel Xeon).", "Together these used 67 vCPU-minutes."]}}